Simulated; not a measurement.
{"formula": "RuRh2", "space_group": "I4/mmm", "property": "plasma frequency and Fermi velocity", "method": {"name": "r²SCAN", "program": "The DFT code and BoltzTraP2 26.3.1", "known_error": "In our tests on 28 metals, its plasma frequencies missed the measured ones by 13% in the median and were mostly too high, most of all in the magnets Fe and FeSn, at 1.7 and 2.6 times the measured."}, "notes": ["BoltzTraP2 interpolated the bands from 2669 irreducible k-points. The sums over the Fermi surface are at 300 K, without spin–orbit coupling. The plasma frequency is Drude's, unscreened. All electrons are taken to have one mean free path λ, which isn't calculated. Correlations that make electrons heavier are left out."], "structure": {"cell": {"a": 2.68, "c": 11.402}, "sites": [["Ru", "2a", 0, 0, 0], ["Rh", "4e", 0, 0, 0.3372]], "relaxed_in": "r²SCAN", "starting_structure": "a calculated one from the Alexandria database"}, "values": {"plasma_frequency_eV": 8.47, "rms_fermi_velocity_1e5_m_per_s": 6.39, "resistivity_times_mean_free_path_1e-16_ohm_m2": 4.62, "lowest_plasma_frequency_eV": 7.13, "highest_plasma_frequency_eV": 9.06, "resistivity_times_mean_free_path_along_best_axis_1e-16_ohm_m2": 3.97, "resistivity_times_mean_free_path_along_worst_axis_1e-16_ohm_m2": 6.89}, "ground_state": {"method": "r²SCAN", "program": "dft", "energy_above_hull_meV_per_atom": 9, "magnetic_order": "none"}, "notes_on_the_results": {"notes": ["The plasma frequency is 9.06 eV in the ab plane and 7.13 along c, with a root mean square of 8.47. On their own k-mesh, these sums have 0.92 states per eV and atom at the Fermi level.", "The resistivity times λ is 3.97 × 10⁻¹⁶ Ω m² in the ab plane and 6.89 along c, with a harmonic mean of 4.62."]}, "run_times": {"this_property": ["r²SCAN single point with band energies, 8 runs (3 atoms, 1,125 k-points): from 7 s (bands at 161 k-points) to 12 s (bands at 1,334 k-points) on 4 vCPUs (AMD EPYC), summing to 82 s.", "BoltzTraP2, band interpolation and Boltzmann transport, 4 runs (3 atoms, 9 bands): from 18 s (161 irreducible k-points) to 77 s (2,669 irreducible k-points) on 4 vCPUs (AMD EPYC), summing to 2.4 min.", "Together these used 15 vCPU-minutes."]}}